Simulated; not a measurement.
{"step": "SiH* → H* + Si*", "covered_by": "Si*, 20 in the cell, or 14.8 a nm²", "face": "Mo₃Si(110)", "about": "Part of a network of reactions for the thermal atomic layer deposition of Mo3Si on itself. The slab was cut from the crystal at rev-vdW-DF2's lattice (a = 4.891 Å), and is 6.7 Å thick, with its lowest 44% of atoms held and Si outermost. In rev-vdW-DF2 it had the lowest surface energy of 15 endings of 5 low-index faces that aren't polar, each in its smallest cell, at chemical potentials midway between those of the film's equilibria with its two neighbouring solids. In rev-vdW-DF2's tests of this slab with Cl, CO and an adatom, a finer k-mesh than the energies' moved an energy of adsorption by up to 0.008 eV (0.5%), a wider cell (where the site was the same) by 0.005 eV (0.3%), and more held layers by 0.05 eV (3.1%), where the percentages are of those energies' mean size.", "method": "Plane-wave PAW DFT in our DFT code. rev-vdW-DF2 made the structures and vibrations, from starts that learned potentials proposed, and r²SCAN+rVV10, optB88-vdW and RPBE are single points on those structures. optB88-vdW is close kin to rev-vdW-DF2, so their agreement shows little. RPBE has no dispersion, so it binds large fragments too weakly, to the slab and to each other. A star marks what is adsorbed. Energies are electronic, with no zero-point energy unless they say so. PET-MAD ran with D3 dispersion. The slab is Mo48Si24, with its lowest 32 atoms held, in a cell of 1.35 nm² by 25 Å, with a dipole correction. Its k-mesh is 2×2 shifted for structures and 3×3 shifted for energies, which are extrapolated from a Gaussian smearing of 0.2 eV. Each energy had a search for lower electronic states. rev-vdW-DF2's also tested for a magnet, and the other methods have spin only where it found one. In a bond or a structure the slab's atoms are marked (s) and the layer's (l), and z is from the slab's highest atom under the layer alone. Atoms count as bonded within 1.22 times the sum of their covalent radii plus 0.1 Å, and hollows of different stacking aren't told apart. Wavenumbers are with the slab held still, so by the reduced mass the stretch of a bond to one of its atoms is too low, by up to about half where that atom is much the lighter. The layer is held still too, so the stretch of a heavy atom's bond to one of its light atoms can be several times too low. The layer serves as the surface. Its atoms stay near their places in the lowest arrangement found in which all touch the slab, and none of the slab's moves by over about 1.8 Å. Each energy is taken against that layer alone. Whatever the equation names is added to the whole layer. Whether such a layer would form, or last at a process's temperature, isn't tested here. Each reactant and product is at its lowest found, in a cell of its own with the whole layer.", "the_layer_alone_in_rev-vdW-DF2": {"copies_by_their_bonds": {"Si to 3 Mo and 2 Si": 8, "Si to 2 Mo and 1 Si": 4, "Si to 1 Mo and 1 Si": 4, "Si to 2 Mo and 2 Si": 2, "Si to 1 Mo": 2}, "contacts_of_bonding_length_between_copies": {"Si–Si": 27}}, "search": "The learned potential PET-MAD began 18 scans and 40 guesses with the bonds half made, and refined the lowest. DFT tried 3 of its lowest paths, and a lower one may exist. Moves between sites are taken to be faster than the step.", "known_errors": ["Against 15 barriers of small molecules on Ru, Rh, Ir and NiAl, derived from measurements (three are those of functionals that match molecular beams, one of them RPBE), the mean absolute error was 0.41 eV (46% of the mean size) in rev-vdW-DF2, 0.50 (55%) in r²SCAN+rVV10, 0.35 (39%) in optB88-vdW and 0.16 (18%) in RPBE. On average rev-vdW-DF2 put the 7 from the gas 0.56 eV (77%) too low, the 5 splittings on the surface 0.29 eV (31%) too low and the 3 recombinations 0.28 eV (22%) too high. In rev-vdW-DF2, 29 differences between them of over 0.2 eV (0.87 on average) were 58% off, and 86% had the right sign. So rev-vdW-DF2 missed our pass mark (0.2 eV and 25%, with differences under 50% off and 85% right in sign). RPBE met it. Trends between faces are barely tested. No measured case had a halogen, a precursor or a large ligand, or was on Mo or a silicide.", "That check is of clean faces. Among spectators only two values were checked, water's binding among O on Ru and CO's barrier to burning among O on Rh (with 0.44 of a layer, against the measured 0.5), and the mean absolute error was 0.18 eV (20% of the mean size) in rev-vdW-DF2, 0.33 (37%) in r²SCAN+rVV10, 0.18 (21%) in optB88-vdW and 0.27 (30%) in RPBE. These are too few for a pass.", "A lower arrangement may exist. A fragment that is no step's reactant has seldom had such a start.", "Of 161 random states and tops on covered faces, a search twice as long from another seed found one lower by over 0.1 eV for 29 (18%), by 1.12 eV at most, and only a higher one for 25. It found one for 1 of the 2 that had none.", "In 14 random cases with no spin in the narrower cells, VASP's r²SCAN+rVV10 gave the saddles' heights over their two ends within 0.008 eV of this program's on average (1.0% of their mean size), and 0.04 eV at worst."], "outcome": "The top is a saddle that was converged on DFT's forces, with a negative curvature along its mode. DFT relaxations from its two sides gave the structures before and after it. Those could stop at 0.05 eV/Å, so either may be a shelf and no true minimum.", "top_above_the_reactants_eV": {"covered": {"rev-vdW-DF2": 0.71, "r²SCAN+rVV10": 0.86, "optB88-vdW": 0.69, "RPBE": 0.71, "range": "0.17 eV, 23% of their mean size (0.17 eV without RPBE)"}, "clean": {"rev-vdW-DF2": 0.29, "r²SCAN+rVV10": 0.39, "optB88-vdW": 0.35, "RPBE": 0.37}}, "top_above_the_products_eV": {"covered": {"rev-vdW-DF2": 0.77, "r²SCAN+rVV10": 0.73, "optB88-vdW": 1.08, "RPBE": 0.76, "range": "0.35 eV, 42% of their mean size (0.35 eV without RPBE)"}, "clean": {"rev-vdW-DF2": 0.27, "r²SCAN+rVV10": 0.35, "optB88-vdW": 0.21, "RPBE": 0.21}}, "reaction_energy_eV": {"covered": {"rev-vdW-DF2": -0.06, "r²SCAN+rVV10": 0.13, "optB88-vdW": -0.39, "RPBE": -0.05, "range": "0.52 eV, 330% of their mean size (0.52 eV without RPBE)", "signs": "differ"}, "clean": {"rev-vdW-DF2": 0.02, "r²SCAN+rVV10": 0.04, "optB88-vdW": 0.14, "RPBE": 0.16}}, "rise_of_the_top_from_the_clean_face_eV": {"rev-vdW-DF2": 1.11, "r²SCAN+rVV10": 1.1, "optB88-vdW": 1.07, "RPBE": 1.06, "range": "0.05 eV, 5% of their mean size (0.04 eV without RPBE)", "signs": "agree"}, "rates": {"about": "By transition-state theory, at kT/h over the highest in free energy of the top and the two sides, with no tunnelling, diffusion or count of equivalent paths. Where two fragments meet, a constant is per site, and is to be multiplied by both coverages. The adsorbate's atoms vibrate harmonically on a rigid slab, with imaginary modes and those under 50 cm⁻¹ raised to that, which understates the entropy of what is loosely bound. They leave out the layer's own vibrations and the entropy of its arrangements.", "°C": [200, 300, 400], "forward": {"rev-vdW-DF2_zero_point_change_to_the_top_eV": -0.1, "rev-vdW-DF2_prefactor_over_the_top_at_300_°C_per_s": "1.0e+13", "log10_rate_constant_per_s": {"rev-vdW-DF2": [6.5, 7.6, 8.5], "r²SCAN+rVV10": [4.8, 6.3, 7.4], "optB88-vdW": [6.7, 7.8, 8.6], "RPBE": [6.4, 7.6, 8.5], "range": [1.9, 1.5, 1.2], "range_without_RPBE": [1.9, 1.5, 1.2]}}, "backward": {"rev-vdW-DF2_zero_point_change_to_the_top_eV": -0.09, "rev-vdW-DF2_prefactor_over_the_top_at_300_°C_per_s": "6.9e+12", "log10_rate_constant_per_s": {"rev-vdW-DF2": [5.6, 6.9, 7.8], "r²SCAN+rVV10": [6.0, 7.2, 8.1], "optB88-vdW": [2.3, 4.2, 5.5], "RPBE": [5.7, 7.0, 7.9], "range": [3.7, 3.0, 2.6], "range_without_RPBE": [3.7, 3.0, 2.6]}}}, "in_rev-vdW-DF2": {"apart": {"SiH*": "Si to 4 Si", "H*": "H to 1 Si", "Si*": "Si to 4 Si"}, "along_the_path": {"before": {"eV_against_the_top_on_the_structures_mesh": -0.65, "parting_Si1–H2_Å": 1.51, "bonded": "Si to 5 Si"}, "top": {"eV_against_the_top_on_the_structures_mesh": 0.0, "parting_Si1–H2_Å": 1.87, "bonded": "Si to 5 Si; H to 1 Si"}, "after": {"eV_against_the_top_on_the_structures_mesh": -0.51, "parting_Si1–H2_Å": 3.27, "bonded": "Si to 5 Si; H to 1 Si"}}, "at_the_top": {"bonds_to_the_slab_Å": {"Si1–Si(l)": [2.43, 2.55, 2.56, 2.56], "Si1–Si(s)": [2.75], "H2–Si(l)": [1.79]}, "own_bonds_Å": {"Si1–H2": 1.87}, "bader_charge_e": -0.1, "bader_charges_e": {"Si1": 0.24, "H2": -0.34}, "work_function_eV": {"the_layer_alone": 4.7, "with_it": 4.61}, "wavenumbers_cm-1": "802i 179 215 265 586 968", "structure_Å": "Si1 0.00 0.00 2.44; H2 -1.35 -1.01 3.24; Si(s) 0.04 1.02 -0.12; Si(l) 1.26 -1.63 0.92; Si(l) 1.91 1.47 1.58; Si(l) -1.42 -0.79 0.63; Si(l) -1.15 2.24 1.99; Si(l) -2.69 -1.80 2.34"}}, "notes": ["The equation's Si* is a further atom on the whole layer, which is often bound more weakly than the layer's own, and its coverage isn't the layer's."], "doubts": ["Some of these results are doubtful; see the notes after them."], "notes_on_the_results": {"doubts": ["In rev-vdW-DF2 3 of 5 starts of SiH* didn't stay as they were. The lowest of those moved an atom of the surface by 1.6 Å, 0.04 eV below the given state, which may be short-lived.", "In rev-vdW-DF2 1 of 4 starts of SiH* on the clean face didn't stay as they were. The lowest of those became H* + Si*, 0.14 eV above the given state, which may be short-lived.", "H* moves distant atoms of the slab or the layer by up to 1.14 Å, so its energy may include a change of the face itself."]}, "run_times": ["a search for a fragment's layers with the learned potential PET-MAD (104 atoms): 2,033 s on 16 vCPUs (AMD EPYC).", "anneals by molecular dynamics, and relaxations with a learned potential, and not DFT (92 atoms): 119 s on one shared H100.", "relaxations with a learned potential, and not DFT (92 atoms): 2 s on one shared H100.", "rev-vdW-DF2 relaxation of a slab in our DFT code, 5 runs (92 atoms): 88 to 200 s each on 16 vCPUs (AMD EPYC, Intel Xeon).", "rev-vdW-DF2 single point on a slab in our DFT code, with a search for lower electronic states, 4 runs (92 to 94 atoms): 17 to 721 s each on 16 vCPUs (AMD EPYC, Intel Xeon).", "a search for a fragment's poses with the learned potential PET-MAD (94 atoms): 142 s on 16 vCPUs (AMD EPYC).", "a search for a step's saddles with the learned potential PET-MAD (94 atoms): 1,013 s on 16 vCPUs (AMD EPYC).", "rev-vdW-DF2 search for a saddle and its ends in our DFT code, with the learned potential PET-MAD choosing the steps (94 atoms): 3,335 s on 16 vCPUs (Intel Xeon).", "r²SCAN+rVV10 single point on a slab in our DFT code, with a search for lower electronic states, 2 runs (92 to 94 atoms): 210 to 246 s each on 16 vCPUs (Intel Xeon).", "optB88-vdW single point on a slab in our DFT code, with a search for lower electronic states, 2 runs (92 to 94 atoms): 66 to 67 s each on 16 vCPUs (AMD EPYC).", "RPBE single point on a slab in our DFT code, with a search for lower electronic states, 2 runs (92 to 94 atoms): 68 to 129 s each on 16 vCPUs (AMD EPYC, Intel Xeon).", "rev-vdW-DF2 force constants of an adsorbate by finite differences in our DFT code (94 atoms): 318 s on 16 vCPUs (Intel Xeon)."]}